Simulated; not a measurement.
{"formula": "Mg2Ir5PtB2", "space_group": "P4/mbm", "property": "relaxed structure and formation energy", "method": {"name": "r²SCAN", "program": "our DFT code", "known_error": "On alloys and other crystals with few anions or none in our tests, it missed measured formation enthalpies by 0.05 eV per atom and volumes by 1.5% on average. Its competing phases and elements may have used any of our builds. Put on one zero, their energies agreed within 0.13 meV per atom in nine of ten, but about one magnetic run in fifty ended in another state."}, "notes": ["A learned potential took the relaxation's first steps, and DFT finished it. No distortion of lower symmetry was looked for, except any that an order of spins or orbitals brings, so the crystal may be unstable against one.", "The values with spin–orbit coupling rest on a further run, with no atom moved. All the others leave it out. In our tests on six compounds, our DFT code and VASP differed by 0.01 eV per atom on average in the coupling's effect on the formation energy.", "The hull is built from a list of measured and predicted phases of these elements, in the same method. Most of those were relaxed by a learned potential and then loosely by DFT, which in a few left the potential's cell as it was.", "In our tests the cohesive energies of 22 transition metals missed by 0.4 eV per atom on average, and a compound carries its elements' errors in proportion.", "The states at the Fermi level are averaged over about 0.1 eV.", "A label such as Ir1 counts that element's sites, in the structure's order.", "The formation energy is relative to hcp Mg, fcc Ir, fcc Pt and α-rhombohedral B.", "Our list of phases has no other structure of this formula, so none was compared."], "values": {"formation_energy_eV_per_atom": -0.383, "energy_above_hull_meV_per_atom": 66, "cohesive_energy_eV_per_atom": 6.09, "band_gap_eV": 0.0, "states_at_fermi_level_per_eV_per_atom": 0.54, "unenhanced_sommerfeld_coefficient_mJ_per_K2_per_mol_of_atoms": 1.27, "density_g_per_cm3": 15.2, "volume_Å3_per_atom": 13.39, "magnetic_order": "none", "formation_energy_with_spin_orbit_eV_per_atom": -0.368, "band_gap_with_spin_orbit_eV": 0.0, "states_at_fermi_level_with_spin_orbit_per_eV_per_atom": 0.53, "dimensions_of_bonding": 3, "is_polar": false, "nearest_neighbours_Å": {"Ir–B": 2.13, "Ir–Pt": 2.68, "Mg–B": 2.7}, "neighbours": {"Mg": "3 B (1 at 2.70 and 2 at 2.93 Å), 10 Ir (2 at 2.81, 4 at 2.84 and 4 at 2.96 Å) and 2 Mg at 2.92 Å", "Ir1": "4 B at 2.21 Å, 6 Ir (4 at 2.74 and 2 at 2.92 Å) and 4 Mg at 2.81 Å", "Ir2": "2 B at 2.13 Å (86° apart), 2 Pt at 2.68 Å, 4 Ir (1 at 2.74, 1 at 2.78 and 2 at 2.92 Å) and 4 Mg (2 at 2.84 and 2 at 2.96 Å)", "Pt": "8 Ir at 2.68 Å and 2 Pt at 2.92 Å", "B": "6 Ir (4 at 2.13 and 2 at 2.21 Å) and 3 Mg (1 at 2.70 and 2 at 2.93 Å)"}, "shortest_distances_of_other_pairs_Å": {"Mg–Pt": 3.53}, "lowest_mixture_of_other_formulas": [{"formula": "Mg6Ir11B6", "space_group": "Pmmm", "share_of_atoms": 0.639, "formation_energy_eV_per_atom": -0.522, "structure_is_by_analogy": true}, {"formula": "Ir", "share_of_atoms": 0.161}, {"formula": "Mg2Pt6B", "space_group": "Fm-3m", "share_of_atoms": 0.15, "formation_energy_eV_per_atom": -0.702, "structure_is_from": "Alexandria"}, {"formula": "Ir2B", "space_group": "P2_1/m", "share_of_atoms": 0.05, "formation_energy_eV_per_atom": -0.202, "structure_is_from": "our own calculations"}], "energy_above_that_mixture_meV_per_atom": 66}, "structure": {"cell": {"a": 9.584, "c": 2.917}, "sites": [["Mg", "4g", 0.1776, 0.6776, 0], ["Ir", "2c", 0, 0.5, 0.5], ["Ir", "8j", 0.0721, 0.223, 0.5], ["Pt", "2a", 0, 0, 0], ["B", "4g", 0.3772, 0.8772, 0]], "relaxed_in": "r²SCAN", "before_relaxation": {"source": "a calculated one from the Alexandria database", "space_group": "P4/mbm", "cell": {"a": 9.696, "c": 2.923}, "sites": [["Mg", "4g", 0.1777, 0.6777, 0], ["Ir", "2c", 0, 0.5, 0.5], ["Ir", "8j", 0.0717, 0.2231, 0.5], ["Pt", "2a", 0, 0, 0], ["B", "4g", 0.3771, 0.8771, 0]]}}, "notes_on_the_results": {"notes": ["No lower state came from starting with parallel or opposed spins."]}, "run_times": {"relaxation_and_ground_state": ["The learned potential PET-MAD, first guess at the structure, which DFT may not use (20 atoms): 19 s on 4 vCPUs (AMD EPYC).", "Our DFT code, r²SCAN single point, 7 runs (20 atoms): from 18 s (126 k-points, light settings) to 84 s (126 k-points, spin-polarised, light settings) on 4 vCPUs (Intel Xeon), summing to 6.1 min.", "Our DFT code, r²SCAN single point, 5 runs: from 16 s (20 atoms, 126 k-points, spin-polarised, light settings) to 50 s (40 atoms, 64 k-points, spin-polarised, light settings) on 16 vCPUs (Intel Xeon), summing to 2.6 min.", "Our DFT code, r²SCAN relaxation (20 atoms, 144 k-points, 6 steps): 16 s on 16 vCPUs (Intel Xeon).", "Our DFT code, r²SCAN single point with band energies (20 atoms, 162 k-points, bands at 114 k-points): 28 s on 16 vCPUs (Intel Xeon).", "Our DFT code, r²SCAN single point with density of states (20 atoms, 90 k-points, 720-point k-mesh for the density of states): 10 s on 16 vCPUs (AMD EPYC).", "Our DFT code, r²SCAN+SOC single point with density of states (20 atoms, 90 k-points, 720-point k-mesh for the density of states): 56 s on 16 vCPUs (Intel Xeon).", "Together these used 96 vCPU-minutes."]}}